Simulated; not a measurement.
{"formula": "MgO", "space_group": "P6_3/mmc", "property": "electric field gradients and quadrupole couplings", "method": {"name": "r²SCAN", "program": "dft", "known_error": "In our tests on 74 crystals, 83 quadrupole couplings of various elements lay typically 10% from the measured ones, and within 25% four times in five, though small ones can be far off."}, "notes": ["The gradients are for atoms at rest. Vzz is the tensor's principal value of largest size. A coupling is the size of eQVzz/h, for the isotope's tabulated quadrupole moment Q (Stone, IAEA, INDC(NDS)-0833, 2021). A site's number counts its element's sites in the structure's order.", "The remaining notes are on the crystal's structure and ground state.", "The gap in r²SCAN is typically 20 to 30% too narrow, by our tests."], "values": {"sites": {"Mg1": {"Vzz_1e21_V_per_m2": -0.028, "asymmetry": 0.0, "Vzz_axis": "along c", "isotope": "25Mg", "quadrupole_coupling_size_MHz": 0.136, "highest_NQR_line_MHz": 0.041}, "Mg2": {"Vzz_1e21_V_per_m2": -0.83, "asymmetry": 0.0, "Vzz_axis": "along c", "isotope": "25Mg", "quadrupole_coupling_size_MHz": 4.0, "highest_NQR_line_MHz": 1.2}, "Mg3": {"Vzz_1e21_V_per_m2": -0.027, "asymmetry": 0.0, "Vzz_axis": "along c", "isotope": "25Mg", "quadrupole_coupling_size_MHz": 0.132, "highest_NQR_line_MHz": 0.039}, "Mg4": {"Vzz_1e21_V_per_m2": 0.0}, "O1": {"Vzz_1e21_V_per_m2": 0.111, "asymmetry": 0.0, "isotope": "17O", "quadrupole_coupling_size_MHz": 0.068, "highest_NQR_line_MHz": 0.021}, "O2": {"Vzz_1e21_V_per_m2": -1.11, "asymmetry": 0.0, "isotope": "17O", "quadrupole_coupling_size_MHz": 0.688, "highest_NQR_line_MHz": 0.206}, "O3": {"Vzz_1e21_V_per_m2": 0.095, "asymmetry": 0.0, "isotope": "17O", "quadrupole_coupling_size_MHz": 0.059, "highest_NQR_line_MHz": 0.018}}}, "structure": {"cell": {"a": 2.965, "c": 29.46}, "sites": [["Mg", "2a", 0, 0, 0], ["Mg", "2b", 0, 0, 0.25], ["Mg", "4f", "1/3", "2/3", 0.0825], ["Mg", "4f", "1/3", "2/3", 0.6649], ["O", "4e", 0, 0, 0.1237], ["O", "4f", "1/3", "2/3", 0.2061], ["O", "4f", "1/3", "2/3", 0.5412]], "relaxed_in": "r²SCAN", "starting_structure": "a calculated one from the Alexandria database"}, "ground_state": {"method": "r²SCAN", "program": "dft", "energy_above_hull_meV_per_atom": 44, "magnetic_order": "none"}, "notes_on_the_results": {"notes": ["At Mg4, Vzz is under 0.005 in size, and is counted as zero.", "The remaining notes are on the crystal's structure and ground state.", "The crystal lies 44 meV per atom above another structure of this formula, a measured one (COD 9006768) in space group Fm-3m."]}, "run_times": {"this_property": ["r²SCAN single point with electric field gradients (24 atoms, 338 k-points): 15 s on 4 vCPUs (AMD EPYC)."]}}